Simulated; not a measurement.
{"formula": "Sr14Al8Ge3", "space_group": "R-3", "property": "elastic stiffness", "method": {"name": "r²SCAN, from the stresses under strains of about 1% with the atoms relaxed, at 0 K", "program": "dft", "known_error": "In our tests of r²SCAN on semiconductors and insulators without moments, the bulk modulus was typically 6% from the measured one (167 crystals), and the shear modulus 4%, mostly too high (57). The strained cells have tetrahedra with Blöchl's correction."}, "notes": ["The constants are the independent ones, in Voigt's notation, with x along a and y in the plane of a and b.", "The first three moduli are a polycrystal's, as Hill's means of Reuss's and Voigt's bounds, and they give the sound speeds and the Debye temperature. The hydrostatic bulk modulus is a single crystal's, in the limit of zero pressure. The minimum conductivity is Cahill's estimate of what vibrations alone would carry in the same solid fully disordered, at high temperature, and isn't the crystal's.", "An elastically stable crystal can still have unstable vibrations."], "caution": "The crystal's structure or ground state is in some doubt; see the notes after the results.", "structure": {"cell": {"a": 11.991, "c": 39.967}, "sites": [["Sr", "3a", 0, 0, 0], ["Sr", "3b", 0, 0, 0.5], ["Sr", "6c", 0, 0, 0.0903], ["Sr", "18f", 0.0027, 0.4938, 0.3032], ["Sr", "18f", 0.0117, 0.3705, 0.7856], ["Sr", "18f", 0.0211, 0.7309, 0.7841], ["Sr", "18f", 0.0902, 0.8748, 0.2896], ["Al", "6c", 0, 0, 0.2231], ["Al", "6c", 0, 0, 0.3598], ["Al", "18f", 0.0137, 0.8781, 0.1677], ["Al", "18f", 0.0582, 0.91, 0.4156], ["Ge", "18f", 0.0552, 0.535, 0.6161]], "relaxed_in": "r²SCAN", "starting_structure": "a measured one from the Crystallography Open Database"}, "values": {"bulk_modulus_GPa": 31.0, "shear_modulus_GPa": 19.4, "young_modulus_GPa": 48.2, "poisson_ratio": 0.24, "elastically_stable": true, "elastic_constants_GPa": {"C11": 52.5, "C12": 18.6, "C13": 19.0, "C33": 61.5, "C44": 22.4, "C14": -2.1, "C15": 0.1}, "density_g_per_cm3": 3.32, "hydrostatic_bulk_modulus_GPa": 30.9, "bulk_modulus_bounds_GPa": [30.9, 31.1], "shear_modulus_bounds_GPa": [19.2, 19.7], "universal_anisotropy_index": 0.14, "bulk_over_shear_modulus": 1.59, "young_moduli_along_x_y_z_GPa": [42.8, 42.8, 51.3], "linear_compressibilities_along_x_y_z_per_TPa": [11.6, 11.6, 9.07], "longitudinal_sound_speed_km_per_s": 4.14, "transverse_sound_speed_km_per_s": 2.42, "mean_sound_speed_km_per_s": 2.68, "debye_temperature_K": 248, "minimum_lattice_thermal_conductivity_W_per_m_K": 0.48}, "ground_state": {"method": "r²SCAN", "program": "dft", "energy_above_hull_meV_per_atom": 0, "magnetic_order": "none"}, "notes_on_the_results": {"notes": ["The remaining notes are on the crystal's structure and ground state.", "In r²SCAN, a gap as narrow as this crystal's is often half the real one, or less."]}, "run_times": {"this_property": ["r²SCAN relaxation in a fixed cell for the elastic constants, 5 runs (50 atoms, 5×5×5 k-mesh): from 97 s (3 steps) to 7.8 min (5 steps) on 16 vCPUs, summing to 23 min.", "r²SCAN single point for the elastic constants (50 atoms, 5×5×5 k-mesh): 30 s on 16 vCPUs (AMD EPYC).", "Together these used 6.3 vCPU-hours."]}}